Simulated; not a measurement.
{"formula": "C28H28N2O4", "space_group": "P-1", "property": "effective masses", "method": {"name": "r²SCAN+rVV10 without spin–orbit coupling or phonons, as the bare bands' conductivity masses, averaged over each edge's carriers at 300 K", "program": "The DFT code and BoltzTraP2 26.3.1"}, "notes": ["A carrier's mass is the harmonic mean over directions.", "The distance to the next band is the least at one k-point, among the states within 0.1 eV of the edge.", "Coordinates of k are in the reciprocal axes of the conventional cell.", "The remaining notes are on the crystal's structure and ground state.", "In a crystal of molecules, the gap in r²SCAN+rVV10 was typically 35 to 45% narrower than by G₀W₀ in our tests."], "values": {"electron_mass_mₑ": 8.2, "electron_masses_by_direction_mₑ": {"at 10° from [101]": 3.8, "at 13° from a": 13, "at 8° from the normal to the ac plane": 34}, "electron_density_of_states_mass_mₑ": 8.3, "effective_density_of_conduction_states_at_300_K_per_cm3": 6e+20, "conduction_bottom_at": "zone-boundary point k = (0, 0.5, −0.5)", "distance_to_the_next_conduction_band_eV": 0.0, "hole_mass_mₑ": 6.7, "hole_masses_by_direction_mₑ": {"at 12° from c": 3.8, "at 19° from the normal to the bc plane": 7.7, "at 9° from the normal to the ac plane": 18}, "hole_density_of_states_mass_mₑ": 6.1, "effective_density_of_valence_states_at_300_K_per_cm3": 3.8e+20, "valence_top_at": "zone-boundary point k = (0, 0, 0.5)", "distance_to_the_next_valence_band_eV": 0.0}, "structure": {"cell": {"a": 6.847, "b": 8.317, "c": 10.509, "alpha": 107.76, "beta": 106.96, "gamma": 91.17}, "sites": [["C", "2i", 0.006, 0.3748, 0.2696], ["C", "2i", 0.009, 0.9209, 0.1545], ["C", "2i", 0.0648, 0.5717, 0.8494], ["C", "2i", 0.0714, 0.7485, 0.5633], ["C", "2i", 0.0835, 0.0361, 0.9784], ["C", "2i", 0.1397, 0.2624, 0.5064], ["C", "2i", 0.1407, 0.6988, 0.6858], ["C", "2i", 0.2158, 0.209, 0.6304], ["C", "2i", 0.2175, 0.3889, 0.3434], ["C", "2i", 0.2705, 0.5944, 0.9235], ["C", "2i", 0.2814, 0.3311, 0.4557], ["C", "2i", 0.3509, 0.7228, 0.7646], ["C", "2i", 0.4144, 0.6727, 0.882], ["C", "2i", 0.4408, 0.2024, 0.6918], ["H", "2i", 0.0474, 0.4876, 0.1187], ["H", "2i", 0.1051, 0.0311, 0.2391], ["H", "2i", 0.1025, 0.8158, 0.1369], ["H", "2i", 0.1688, 0.1504, 0.0634], ["H", "2i", 0.1385, 0.8288, 0.4305], ["H", "2i", 0.1932, 0.9445, 0.9609], ["H", "2i", 0.3287, 0.4435, 0.3083], ["H", "2i", 0.3233, 0.5534, 1.0151], ["H", "2i", 0.4448, 0.3387, 0.5076], ["H", "2i", 0.4605, 0.7834, 0.7321], ["H", "2i", 0.4677, 0.1382, 0.7702], ["H", "2i", 0.4249, 0.3037, 0.0548], ["H", "2i", 0.5045, 0.1359, 0.609], ["H", "2i", 0.5223, 0.3312, 0.7413], ["O", "2i", 0.1581, 0.1289, 0.804], ["O", "2i", 0.215, 0.8068, 0.52], ["N", "2i", 0.0791, 0.1706, 0.6827]], "relaxed_in": "r²SCAN+rVV10", "starting_structure": "a measured one from the Crystallography Open Database"}, "ground_state": {"method": "r²SCAN+rVV10", "program": "dft", "energy_above_hull_meV_per_atom": 210, "magnetic_order": "none"}, "notes_on_the_results": {"notes": ["The remaining notes are on the crystal's structure and ground state.", "Its volume ends 8% smaller than in the measured structure from which it began. The calculation leaves out thermal and zero-point expansion."], "on_the_method": {"known_error": "We have no test on crystals of molecules or on bands as narrow as its electrons' and holes', whose masses depend strongly on the functional, and whose real carriers often hop as small polarons."}}, "run_times": {"this_property": ["r²SCAN+rVV10 single point with band energies, 6 runs (62 atoms, 24 k-points): from 10 s (bands at 7 k-points) to 41 s (bands at 320 k-points) on 16 vCPUs (AMD EPYC), summing to 2.6 min.", "BoltzTraP2, band interpolation and Boltzmann transport (62 atoms, 5 bands, 330 irreducible k-points): 5 s on 4 vCPUs (AMD EPYC).", "Together these used 42 vCPU-minutes."]}}